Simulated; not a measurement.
{"formula": "Li8N2Se", "space_group": "I4_1md", "property": "point defect", "of": {"defect": "F on Se's site"}, "method": {"name": "r²SCAN supercell at one k-point, searched from several starting structures in PBEsol, corrected for its size, and set against HSE06's band edges", "program": "VASP 6.6.1, with our DFT code for the band edges and the permittivity, and pydefect 0.10.1 for the correction"}, "notes": ["Charges from +1 to −1 were calculated, in a supercell of 88 atoms whose images lie 9.9 Å apart. There, at one mean-value k-point, away from Γ, VASP relaxed eleven defect structures with PBEsol, and then, with r²SCAN, the best at each charge that the defect held. A relaxation stops, often at its first step in the second functional, once it is predicted to gain under 4 meV more in the first or 8 meV in the second, and that gain is counted. One that runs out of steps may have up to 50 meV left. The size correction (after Kumagai and Oba) uses a static permittivity of 18.5 to 18.6 by axis.", "Aligned by the mean electrostatic potential, HSE06's valence-band top lies 0.59 eV below r²SCAN's, and its conduction-band bottom 0.12 eV below r²SCAN's, whose gap is 2.53 eV with the supercell's settings. Unless it is said below, a deep level stays put while those edges move, so its depth changes by that edge's shift.", "The remaining notes are on the crystal's structure and ground state.", "The gap in r²SCAN is typically 20 to 30% too narrow, by our tests."], "caution": "Some of these results are doubtful; see the notes after them.", "structure": {"cell": {"a": 7.02, "c": 9.897}, "sites": [["Li", "4a", 0, 0, 0], ["Li", "4a", 0, 0, 0.4229], ["Li", "8b", 0, 0.1533, 0.1935], ["Li", "16c", 0.1881, 0.2353, 0.5584], ["N", "8b", 0, 0.2685, 0.3841], ["Se", "4a", 0, 0, 0.7349]], "relaxed_in": "r²SCAN", "starting_structure": "a calculated one from the Materials Project"}, "values": {"host_band_gap_eV": 3.0, "stable_charges": [1, 0, -1], "transition_levels": [{"charges": "+1/0", "above_valence_band_eV": 1.76, "below_conduction_band_eV": 1.24}, {"charges": "0/-1", "above_valence_band_eV": 2.6, "below_conduction_band_eV": 0.4}], "formation_energy_with_fermi_level_at_valence_band_top_eV": {"+1": -0.47, "0": 1.3, "-1": 3.9}, "formation_energy_with_fermi_level_in_mid_gap_eV": 1.04, "growth_for_these_energies": {"favours_the_defect": "most", "chemical_potentials_from_elements_at_0_K_eV": {"F": -6.34, "Se": -4.32}, "in_equilibrium_with": ["elemental Li", "solid Li₃N from the Materials Project", "solid LiF from the Materials Project"]}, "unpaired_electrons": {"+1": 0, "0": 1, "-1": 0}, "capture_of_a_carrier": {"charge_before": 0, "captures": "hole", "zero_phonon_line_eV": 1.76, "relaxation_energy_eV": 0.64, "mean_phonon_energy_meV": 55, "huang_rhys_factor": 11.6, "classical_barrier_to_nonradiative_capture_eV": 0.49, "emission_peak_if_radiative_eV": 1.12, "emission_width_at_300_K_eV": 0.5}}, "ground_state": {"method": "r²SCAN", "program": "our DFT code", "energy_above_hull_meV_per_atom": 0, "magnetic_order": "none"}, "notes_on_the_results": {"notes": ["At a charge of +1, it has 5 Li at 1.97 to 2.07 Å, where Se had 12 Li at 2.62 to 3.19 Å (of which 8 Li are now 3.25 to 4.25 Å away), and lies 1.4 Å off the site. At a charge of 0, with one unpaired electron, it has 5 Li at 1.93 Å, where Se had 12 Li at 2.62 to 3.19 Å (of which 8 Li are now 3.31 to 4.26 Å away), and lies 1.5 Å off the site. At a charge of −1, it has 5 Li at 1.79 to 1.99 Å, where Se had 12 Li at 2.62 to 3.19 Å (of which 7 Li are now 3.46 to 4.28 Å away), and lies 1.5 Å off the site.", "At a charge of 0 the defect can capture a hole from the valence-band top, which frees 1.76 eV. The atoms then move, by 2.1 amu^½ Å in mass-weighted distance, and give 0.64 eV to phonons, so the emission peaks at 1.12 eV. Of that relaxation, 0.28 eV is the correction for the cell's size, mostly for the ions' polarisation beyond it. The motion and its forces are only those within the cell. By the forces that set off that motion, the phonons' mean energy is 55 meV, and so the Huang–Rhys factor is 12. That makes the band 0.44 eV wide at half its height in the cold, and 0.50 eV at 300 K. The two states' parabolas cross 0.49 eV up, which is the classical barrier to capture without light. Any error in HSE06's gap passes into these energies. Stiff modes rule the phonons' mean energy, so the Huang–Rhys factor is a lower bound. The hole is taken from its band's edge, though by this method it first traps itself in this crystal, by 0.40 eV, which would lower the zero-phonon line by as much. In our tests in GaN, this method's emission peaks were 0.15 to 0.9 eV too low.", "F₂ and N₂ are taken as no richer than at 1000 K and 1 bar, and all else is at 0 K. With the Fermi level less than 0.47 eV above the valence-band top its energy is below zero, so it would form until it had pushed the Fermi level back.", "Only the nearest neighbours are listed, so longer bonds may be left out. HSE06 often makes so wide a gap too narrow, by a few tenths of an eV or, in the widest, by over 2 eV, so levels may lie further from one edge or both than is given, and one just inside the true gap may be missed. The edges' error also passes into the formation energies of charged states, and of those with a shallow or localised carrier."], "on_the_method": {"known_error": "Twenty donors' levels were 0.15 eV from measured ones on average, but the seven deeper than 0.1 eV were 0.4 off and the worst 1.4; formation energies were 0.5 eV off for Schottky and Frenkel pairs, nearly all in halides, and a like calculation of neutral oxygen vacancies was 0.8 eV off."}}, "run_times": {"this_property": ["Our DFT code, r²SCAN single point (22 atoms, 75 k-points): 10 s on 4 vCPUs (Intel Xeon).", "Our DFT code, HSE06 single point with band energies (22 atoms, 75 k-points, bands at 4 k-points): 1.8 min on 16 vCPUs (Intel Xeon).", "Our DFT code, r²SCAN single point with band energies (22 atoms, 75 k-points, bands at 4 k-points): 12 s on 4 vCPUs (Intel Xeon).", "Our DFT code, r²SCAN DFPT Γ-point phonons, permittivity and Born charges with their ground state (22 atoms, 75 k-points, further k-points of its own for the field's response): 41 s on 16 vCPUs (AMD EPYC).", "pydefect, finite-size charge corrections, 12 runs: 2 to 3 s each on 4 vCPUs, summing to 31 s.", "Its runs, timed or not, include those on the perfect crystal, and any on an element, but not those behind its hull of competing phases."]}}